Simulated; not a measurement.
{"formula": "GdNi4P2", "space_group": "P4_2/mnm", "property": "Mössbauer parameters", "of": {"nucleus": "155Gd"}, "method": {"name": "r²SCAN", "program": "dft", "known_error": "In our tests its isomer shifts missed 17 measured ones by 0.02 mm/s on average, of a range of 0.7."}, "notes": ["The parameters are for atoms at rest. Velocities are for the γ ray of 86.5 keV. The coupling is eQVzz, for the ground level's tabulated quadrupole moment Q of +1270 mb (Stone, IAEA, INDC(NDS)-0833, 2021).", "The isomer shift is against a source in SmPd₃, from the density at the nucleus by a straight line that is fitted to the measured shifts of 17 sites. Thirteen of those sites are in closely related silicides, and none is in an oxide. In our tests on three metals, Vzz was 0.4 to 1.6 times the measured one.", "Spin–orbit coupling is left out, which can move the gradients at and beside Gd. In our tests it moved some heavy elements' by next to nothing, and Bi's in Bi₂Se₃ by over half.", "The gradients are those of the magnetic state, whose order, uneven filling of the orbitals or slight distortion can give a site a gradient or an asymmetry that the structure's symmetry forbids.", "The remaining notes are on the crystal's structure and ground state.", "r²SCAN can choose the wrong magnetic order in a metal."], "values": {"sites": {"Gd": {"isomer_shift_mm_per_s": 0.5, "quadrupole_coupling_mm_per_s": -3.12, "Vzz_1e21_V_per_m2": -7.09, "asymmetry": 0.07, "Vzz_axis": "at right angles to c (towards a neighbouring P)"}}}, "structure": {"cell": {"a": 7.098, "c": 3.575}, "sites": [["Gd", "2a", 0, 0, 0], ["Ni", "8i", 0.162, 0.5847, 0], ["P", "4f", 0.2791, 0.2791, 0]], "relaxed_in": "r²SCAN", "starting_structure": "a calculated one from the Open Quantum Materials Database"}, "ground_state": {"method": "r²SCAN", "program": "dft", "energy_above_hull_meV_per_atom": 17, "magnetic_order": "antiferromagnetic"}, "notes_on_the_results": {"notes": ["No hyperfine field is given, since in our tests at Eu and Gd its contact part was 3 to 8 times the whole measured field."]}, "run_times": {"this_property": ["r²SCAN single point with electric field gradients, 2 runs (14 atoms, spin-polarised): 67 s (504 k-points) and 99 s (1,078 k-points) on 16 vCPUs (AMD EPYC)."]}}